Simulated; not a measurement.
{"material": "amorphous SiO₂/largely crystalline HfO₂ with an oxide layer of 50% Nd and 50% W", "family": "dipole layers between amorphous silica and largely crystalline hafnia", "design": {"dopant": "W", "codopant": "Nd", "share": 50}, "added_cations_1e14_per_cm2": {"Nd": 3.63, "W": 3.63}, "method": "Learned potentials made this structure. NEP89 quenched the two films, and PET-MAD relaxed them, and then, with every mass set to 25 u, melted the middle of the stack at 5000 K, held it at 3200 K for 4.5 ps, cooled it to 1400 K in 9 ps and then to 100 K, and relaxed it. r²SCAN in our DFT code at 500 eV (PAW, Γ point, dipole correction) then relaxed it for up to 12 steps, towards 0.12 eV/Å. Atoms tagged 0 stayed where the potentials put them, and those tagged 2 moved as one body. The undoped stacks' and crystalline oxides' values were calculated beforehand in our DFT code, with the same PAW files. A threshold shift is the vacuum step of a blank, which is the same stack with a layer of HfO₂, less this stack's. The learned potential is poor for open 4f shells, so it melted La in place of Nd, and only the DFT relaxation tells the two apart. There Nd is trivalent, with its 4f electrons held in the core, so their levels are left out of the gap.", "check_against_measurements": "This method missed its check: for six elements, differences between mean shifts were 0.32 V off, where 0.25 was allowed and predicting no change gives 0.44. That supports a large change's direction, and not its size. The other quantities are unchecked. No measured shift was compared for Nd. No measured shift was compared for W.", "limits": "There is no silicon channel, gate metal or fixed charge, and the layer was put at the interface by hand. The potentials have no explicit long-range electrostatics. PET-MAD's energies favour large dipoles more than r²SCAN's do, so it probably exaggerates differences between layers. The slab's free faces can set its gap. The melt's height is fixed by an assumed volume for each oxide, which the added thickness mostly repeats.", "note": "This is one small glass. Its step scatters from glass to glass by 0.6 to 1.2 V, depending on the layer, so only the mean of many is a prediction. A state's shares are as our DFT code divides it among the atoms, and another division would give other shares.", "caution": "Some of these results are doubtful; see the notes after them.", "zero_of_the_shifts": "The blank only adds HfO₂ to HfO₂, which should shift nothing, yet its vacuum step lies 0.26 ± 0.05 V from that of the stack with no layer, for an unknown cause. So the zero of these shifts is unsure by about that much, and those from the blank were mostly more negative than the measured ones.", "threshold_shift_of_all_cells_V": {"mean": -0.322, "standard_error": 0.081, "cells": 128, "mean_from_the_stack_with_no_layer": -0.058}, "r2SCAN": {"vacuum_step_hafnia_less_silica_eV": 0.103, "slab_gap_eV": 3.481, "highest_filled_state_shares": {"O": 0.95, "Si": 0.0, "Hf": 0.05, "W": 0.0, "Nd": 0.0}, "lowest_empty_state_shares": {"O": 0.4, "Si": 0.01, "Hf": 0.02, "W": 0.55, "Nd": 0.03}, "threshold_shift_V": -1.393, "largest_force_left_eV_per_angstrom": 0.119, "dopants": {"Nd": {"effective_coordination_number": 5.31, "oxygen_bond_angstrom": 2.374, "share_of_its_oxygens_on_Si": 0.32, "share_of_its_oxygens_on_Hf": 0.26}, "W": {"effective_coordination_number": 4.31, "oxygen_bond_angstrom": 1.815, "share_of_its_oxygens_on_Si": 0.06, "share_of_its_oxygens_on_Hf": 0.35}}, "Si_O_Si_bridges": 45, "oxygens_on_one_Si": 5, "O_O_bonds": 0}, "structure_from_the_learned_potentials": {"cell_angstrom": [10.5, 10.5, 30.0], "elements": "O Si O Si O O O Si Si Si Si O O O O O O O Si O O O O O O O O Si Si O O O Si Si Si Si O O O O O Si O Si Si O O Si O O O Si Si Si O O Si O O O O O O O O O O Si Si O O Si O O O Hf Hf O O O O Hf Hf O O Hf O O O Hf Hf O Hf O O O O O O Hf Hf Hf O Hf Hf O O O O O O O O O Hf Hf Hf O O O O Hf Hf O O O Hf O O Hf O Hf Hf O Hf O O O O Hf O O O O W O O O O O O O Nd Nd O Nd O O W W O O O Nd O W O O O O", "tags": "00011100100010000111001100100010110000110000111000011111110011111011111012211122112222122111112111222211121111111112222122222211112121212212222211111111111111111111111111", "positions_angstrom": [[5.39, 8.342, 5.707], [2.246, 3.444, 5.791], [2.34, 6.485, 7.775], [3.57, 9.02, 10.728], [9.01, 5.314, 10.498], [6.408, 9.436, 12.458], [1.194, 2.421, 5.073], [0.856, 8.887, 6.289], [7.598, 4.659, 9.958], [4.861, 2.137, 6.405], [2.404, 6.354, 6.146], [0.125, 1.775, 7.398], [9.779, 9.264, 10.125], [1.341, 10.381, 5.852], [5.27, 7.155, 8.022], [6.27, 3.005, 6.417], [5.158, 4.375, 8.266], [3.048, 3.702, 9.859], [1.932, 1.052, 10.951], [5.552, 6.81, 12.748], [3.773, 2.955, 5.498], [7.704, 4.504, 8.301], [8.922, 10.186, 12.422], [3.891, 4.863, 11.895], [3.962, 6.274, 5.777], [1.108, 8.76, 7.887], [2.478, 8.074, 9.985], [6.443, 4.4, 7.27], [5.823, 9.786, 6.32], [7.312, 9.922, 5.732], [7.487, 0.057, 10.228], [1.628, 7.661, 5.551], [5.45, 5.338, 12.012], [7.469, 3.094, 12.258], [0.986, 2.712, 8.378], [5.941, 8.342, 8.878], [6.418, 5.698, 6.278], [5.719, 9.681, 7.949], [3.228, 0.104, 10.574], [10.359, 7.916, 12.378], [4.353, 1.982, 7.956], [0.433, 1.247, 5.895], [5.031, 0.62, 5.847], [8.786, 10.09, 6.284], [10.196, 9.358, 11.737], [5.042, 8.61, 10.169], [3.766, 8.712, 12.307], [1.553, 7.498, 8.788], [9.752, 8.802, 6.021], [9.444, 0.815, 5.432], [1.853, 4.984, 5.456], [2.44, 4.033, 11.914], [0.073, 5.156, 10.032], [5.206, 8.4, 13.05], [0.925, 0.005, 11.722], [2.325, 2.356, 11.876], [7.455, 0.023, 11.838], [7.436, 3.181, 10.602], [0.121, 3.906, 9.025], [8.699, 10.322, 7.9], [7.536, 8.208, 9.118], [6.323, 5.508, 10.584], [6.233, 4.096, 12.763], [0.37, 6.588, 9.363], [1.391, 1.638, 9.527], [2.088, 3.343, 7.39], [1.096, 4.849, 11.26], [8.437, 9.584, 9.312], [3.988, 3.379, 8.703], [8.85, 3.641, 12.798], [7.044, 1.48, 12.497], [5.295, 6.881, 6.42], [6.054, 5.787, 19.336], [7.803, 0.519, 24.923], [7.475, 9.269, 23.11], [4.675, 5.773, 20.756], [7.431, 0.53, 19.458], [0.86, 7.474, 21.244], [10.244, 0.524, 24.872], [4.946, 9.276, 22.913], [1.149, 9.29, 19.414], [2.05, 4.064, 19.555], [1.112, 4.019, 23.398], [2.552, 4.018, 24.925], [4.993, 7.524, 24.872], [8.949, 5.769, 24.498], [5.949, 2.211, 19.152], [7.803, 4.019, 24.927], [2.226, 2.269, 23.11], [9.922, 2.254, 20.788], [7.387, 7.44, 19.584], [6.102, 7.502, 21.282], [7.395, 4.048, 19.521], [6.171, 9.263, 19.319], [2.553, 0.518, 24.924], [8.811, 4.004, 21.056], [5.048, 8.98, 14.535], [0.833, 0.568, 21.25], [7.475, 2.271, 23.111], [3.697, 5.769, 24.499], [3.698, 9.268, 24.498], [6.362, 4.021, 23.4], [2.234, 7.693, 17.483], [9.912, 5.757, 20.814], [10.097, 9.284, 20.788], [2.225, 9.269, 23.11], [3.631, 7.742, 20.626], [8.488, 2.281, 19.26], [5.029, 0.932, 15.925], [0.839, 4.028, 21.238], [0.769, 2.301, 19.259], [6.087, 3.956, 21.185], [6.124, 0.588, 21.234], [3.556, 4.025, 21.065], [4.71, 2.285, 20.781], [1.112, 0.519, 23.399], [8.949, 2.27, 24.5], [10.244, 4.025, 24.869], [10.198, 2.276, 22.914], [7.25, 4.122, 17.386], [7.804, 7.519, 24.924], [1.113, 7.52, 23.396], [8.948, 9.269, 24.499], [2.553, 7.518, 24.922], [10.197, 9.278, 22.913], [10.196, 5.778, 22.913], [4.904, 9.3, 20.844], [8.356, 9.054, 15.27], [8.846, 7.566, 21.019], [2.009, 7.35, 19.465], [2.225, 5.768, 23.11], [2.025, 0.675, 19.298], [6.362, 7.519, 23.398], [10.174, 6.658, 15.529], [6.362, 0.519, 23.398], [3.306, 2.428, 19.247], [7.475, 5.768, 23.112], [10.244, 7.524, 24.869], [3.273, 5.695, 19.258], [3.698, 2.268, 24.5], [4.948, 2.275, 22.916], [4.993, 4.023, 24.871], [4.994, 0.521, 24.87], [4.946, 5.778, 22.915], [1.226, 7.419, 15.97], [8.823, 0.454, 20.947], [7.773, 0.125, 17.29], [0.744, 5.745, 19.267], [10.443, 8.752, 16.986], [5.178, 4.359, 15.585], [8.541, 5.745, 19.298], [7.812, 5.537, 14.762], [3.088, 10.454, 15.286], [9.835, 5.658, 13.394], [1.672, 8.61, 14.765], [6.845, 0.302, 14.919], [8.769, 9.236, 19.128], [2.178, 5.919, 15.457], [6.952, 4.246, 15.622], [1.826, 3.982, 15.413], [0.11, 3.831, 15.398], [2.678, 2.391, 15.177], [2.251, 3.971, 17.235], [4.386, 2.638, 17.19], [7.394, 2.636, 15.025], [8.651, 8.979, 17.016], [3.626, 0.337, 20.543], [1.941, 4.33, 13.477], [2.67, 0.478, 17.445], [7.633, 7.59, 17.465]]}, "structure_after_r2SCAN": {"cell_angstrom": [10.5, 10.5, 30.0], "elements": "O Si O Si O O O Si Si Si Si O O O O O O O Si O O O O O O O O Si Si O O O Si Si Si Si O O O O O Si O Si Si O O Si O O O Si Si Si O O Si O O O O O O O O O O Si Si O O Si O O O Hf Hf O O O O Hf Hf O O Hf O O O Hf Hf O Hf O O O O O O Hf Hf Hf O Hf Hf O O O O O O O O O Hf Hf Hf O O O O Hf Hf O O O Hf O O Hf O Hf Hf O Hf O O O O Hf O O O O W O O O O O O O Nd Nd O Nd O O W W O O O Nd O W O O O O", "tags": "00011100100010000111001100100010110000110000111000011111110011111011111012211122112222122111112111222211121111111112222122222211112121212212222211111111111111111111111111", "positions_angstrom": [[5.39, 8.342, 5.707], [2.246, 3.444, 5.791], [2.34, 6.485, 7.775], [3.588, 9.0, 10.748], [9.027, 5.311, 10.492], [6.468, 9.396, 12.418], [1.194, 2.421, 5.073], [0.856, 8.887, 6.289], [7.625, 4.632, 9.964], [4.861, 2.137, 6.405], [2.404, 6.354, 6.146], [0.125, 1.775, 7.398], [9.794, 9.212, 10.105], [1.341, 10.381, 5.852], [5.27, 7.155, 8.022], [6.27, 3.005, 6.417], [5.158, 4.375, 8.266], [3.065, 3.711, 9.862], [1.947, 1.031, 10.933], [5.6, 6.767, 12.744], [3.773, 2.955, 5.498], [7.704, 4.504, 8.301], [8.968, 10.11, 12.412], [3.952, 4.781, 11.941], [3.962, 6.274, 5.777], [1.108, 8.76, 7.887], [2.487, 8.068, 9.985], [6.443, 4.4, 7.27], [5.823, 9.786, 6.32], [7.312, 9.922, 5.732], [7.533, 0.061, 10.226], [1.628, 7.661, 5.551], [5.51, 5.281, 12.034], [7.577, 3.057, 12.25], [0.986, 2.712, 8.378], [5.941, 8.342, 8.878], [6.418, 5.698, 6.278], [5.719, 9.681, 7.949], [3.251, 0.086, 10.58], [10.46, 7.854, 12.332], [4.353, 1.982, 7.956], [0.433, 1.247, 5.895], [5.031, 0.62, 5.847], [8.786, 10.09, 6.284], [10.242, 9.293, 11.715], [5.051, 8.6, 10.164], [3.835, 8.689, 12.316], [1.553, 7.498, 8.788], [9.752, 8.802, 6.021], [9.444, 0.815, 5.432], [1.853, 4.984, 5.456], [2.468, 4.006, 11.932], [0.088, 5.157, 10.034], [5.287, 8.365, 13.045], [0.933, -0.022, 11.669], [2.339, 2.334, 11.849], [7.509, -0.006, 11.834], [7.492, 3.145, 10.589], [0.121, 3.906, 9.025], [8.699, 10.322, 7.9], [7.537, 8.21, 9.098], [6.341, 5.463, 10.582], [6.338, 4.056, 12.76], [0.373, 6.582, 9.349], [1.426, 1.63, 9.502], [2.088, 3.343, 7.39], [1.138, 4.854, 11.239], [8.454, 9.57, 9.311], [4.005, 3.373, 8.715], [8.987, 3.568, 12.73], [7.143, 1.445, 12.523], [5.295, 6.881, 6.42], [6.469, 5.69, 19.298], [8.233, 0.434, 24.888], [7.905, 9.184, 23.074], [5.093, 5.697, 20.716], [7.834, 0.437, 19.408], [1.286, 7.389, 21.204], [10.674, 0.439, 24.837], [5.377, 9.19, 22.878], [1.551, 9.204, 19.364], [2.462, 3.985, 19.558], [1.543, 3.934, 23.363], [2.982, 3.932, 24.89], [5.424, 7.438, 24.836], [9.379, 5.684, 24.463], [6.325, 2.139, 19.051], [8.233, 3.934, 24.892], [2.656, 2.184, 23.075], [10.323, 2.158, 20.763], [7.796, 7.35, 19.552], [6.522, 7.414, 21.243], [7.83, 3.962, 19.503], [6.579, 9.171, 19.278], [2.983, 0.433, 24.889], [9.236, 3.917, 21.027], [5.204, 8.947, 14.529], [1.252, 0.482, 21.213], [7.905, 2.185, 23.076], [4.128, 5.683, 24.464], [4.129, 9.182, 24.463], [6.793, 3.935, 23.364], [2.56, 7.591, 17.422], [10.337, 5.681, 20.791], [10.504, 9.195, 20.739], [2.655, 9.184, 23.075], [4.057, 7.672, 20.555], [8.885, 2.181, 19.246], [5.332, 0.845, 15.863], [1.256, 3.954, 21.219], [1.167, 2.22, 19.248], [6.513, 3.855, 21.148], [6.553, 0.515, 21.177], [3.986, 3.952, 21.046], [5.143, 2.208, 20.739], [1.542, 0.434, 23.364], [9.379, 2.184, 24.465], [10.674, 3.939, 24.833], [10.628, 2.191, 22.879], [7.9, 4.07, 17.385], [8.234, 7.434, 24.889], [1.543, 7.434, 23.361], [9.378, 9.184, 24.464], [2.983, 7.432, 24.887], [10.627, 9.193, 22.877], [10.627, 5.693, 22.878], [5.324, 9.215, 20.814], [8.574, 8.921, 15.224], [9.262, 7.509, 20.979], [2.418, 7.265, 19.424], [2.655, 5.682, 23.075], [2.421, 0.597, 19.314], [6.793, 7.434, 23.363], [10.563, 6.548, 15.383], [6.792, 0.433, 23.363], [3.692, 2.338, 19.267], [7.906, 5.683, 23.077], [10.674, 7.439, 24.834], [3.679, 5.612, 19.231], [4.128, 2.183, 24.465], [5.378, 2.19, 22.881], [5.423, 3.938, 24.836], [5.424, 0.435, 24.835], [5.377, 5.692, 22.879], [1.589, 7.329, 15.895], [9.235, 0.344, 20.901], [8.103, 0.028, 17.206], [1.154, 5.664, 19.239], [10.783, 8.657, 16.823], [5.599, 4.21, 15.817], [8.957, 5.672, 19.302], [8.122, 5.401, 14.723], [3.394, 10.42, 15.306], [10.076, 5.538, 13.366], [2.115, 8.505, 14.71], [7.151, 0.219, 14.915], [9.18, 9.165, 19.035], [2.553, 5.786, 15.441], [7.37, 4.112, 15.693], [2.092, 3.894, 15.461], [0.388, 3.688, 15.547], [2.979, 2.343, 15.09], [2.613, 3.841, 17.241], [4.656, 2.471, 17.189], [7.731, 2.492, 15.054], [8.983, 8.874, 16.949], [4.047, 0.24, 20.512], [1.904, 4.306, 13.461], [3.046, 0.466, 17.433], [8.026, 7.458, 17.437]]}, "notes_on_the_results": {"known_limit": "Where our DFT code holds a lanthanide's 4f shell in the core, it uses pslibrary's PAW files with an added f projector. That projector was set by agreement with VASP, so a repeat in VASP isn't wholly independent. "}, "run_times": ["melt and quench of 2 cells with the learned potential PET-MAD, 64 runs (170 atoms): 2,180 to 5,684 s each on 4 vCPUs (AMD EPYC, Intel Xeon).", "r²SCAN relaxation in our DFT code, 128 runs (170 atoms): 143 to 1,262 s each on 16 vCPUs (AMD EPYC, Intel Xeon).", "HSE06 single point in our DFT code, 4 runs (170 atoms): 430 to 771 s each on 16 vCPUs (AMD EPYC, Intel Xeon)."]}